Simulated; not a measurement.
{"formula": "Ag3ZnAl2", "space_group": "Imma", "property": "electric field gradients and quadrupole couplings", "method": {"name": "r²SCAN", "program": "dft", "known_error": "In our tests on 74 crystals, 83 quadrupole couplings of various elements lay typically 10% from the measured ones, and within 25% four times in five, though small ones can be far off."}, "caution": "Some of these results are doubtful; see the notes after them.", "structure": {"cell": {"a": 4.069, "b": 7.694, "c": 12.278}, "sites": [["Ag", "4a", 0, 0, 0], ["Ag", "8h", 0, 0.0022, 0.3335], ["Zn", "4e", 0, 0.25, 0.8309], ["Al", "4e", 0, 0.25, 0.1647], ["Al", "4e", 0, 0.25, 0.5045]], "relaxed_in": "r²SCAN", "starting_structure": "a calculated one from the Alexandria database"}, "values": {"sites": null}, "ground_state": {"method": "r²SCAN", "program": "dft", "energy_above_hull_meV_per_atom": 51, "magnetic_order": "none"}, "notes_on_the_results": {"notes": ["The gradients are for atoms at rest. Vzz is the tensor's principal value of largest size, in 10²¹ V/m², and η its asymmetry. C_Q is the size of eQVzz/h, for ²⁷Al, which has spin 5/2 and Q = +146.6 mb (Stone, IAEA, INDC(NDS)-0833, 2021). A site's number counts its element's sites in the structure's order. None is given as a value, since a gradient at Al didn't settle.", "At Al1, Vzz = +0.099 along c and η = 0.44, so ²⁷Al has C_Q = 0.352 MHz and its highest NQR line at 0.102 MHz. A coarser mesh of k-points changes it by 28%.", "The gradient at Al2 didn't settle, since its Vzz of about +0.14 changes by 0.04 on a coarser mesh of k-points.", "By Löwdin's projections, Al1's p orbital along the axis of Vzz holds 0.82 electrons, and the two across it 0.92 each on average. These counts move charge from anions to cations, so they compare only between sites with like neighbours, and to about 0.03 electron. In our tests an imbalance of under 0.2 electron followed the gradient poorly.", "Vzz at other sites: Ag1 +1.02, Ag2 +1.12, Zn +0.44.", "At another element's site that isn't called unsure, a coarser mesh of k-points may change the gradient by up to a quarter, or by 0.04 × 10²¹ V/m² where it is small.", "The remaining notes are on the crystal's structure and ground state.", "Another structure of this formula, one from Alexandria in space group Pmmn, lies 41 meV per atom below the crystal."]}, "run_times": {"this_property": ["r²SCAN single point with electric field gradients, 2 runs (12 atoms): 16 s (540 k-points) and 24 s (1,080 k-points) on 16 vCPUs (Intel Xeon).", "r²SCAN single point (12 atoms, 432 k-points): 50 s on 4 vCPUs (Intel Xeon).", "Together these used 14 vCPU-minutes."]}}